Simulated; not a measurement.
{"formula": "Nb8Co2PdSb4", "space_group": "I-42m", "property": "relaxed structure and formation energy", "method": {"name": "r²SCAN", "program": "dft", "known_error": "On magnetic metals in our tests, it missed measured formation enthalpies by 0.08 eV per atom and volumes by 2% on average. Its competing phases and elements may have used any of our builds. Put on one zero, their energies agreed within 0.13 meV per atom in nine of ten, but about one magnetic run in fifty ended in another state."}, "notes": ["A learned potential took the relaxation's first steps, and DFT finished it. No distortion of lower symmetry was looked for, except any that an order of spins or orbitals brings, so the crystal may be unstable against one.", "The values with spin–orbit coupling rest on a further run, with no atom moved and the spins started along c. All the others leave it out.", "The hull is built from a list of measured and predicted phases of these elements, in the same method. Most of those were relaxed by a learned potential and then loosely by DFT, which in a few left the potential's cell as it was.", "In our tests the cohesive energies of 22 transition metals missed by 0.4 eV per atom on average, and a compound carries its elements' errors in proportion.", "The states at the Fermi level are averaged over about 0.1 eV.", "Our list of phases has no other structure of this formula, so none was compared.", "The relaxed crystal is itself among the listed phases, one from the Materials Project.", "r²SCAN puts the magnetic metals Cr, Fe and Co too low in energy beside many of their compounds, so one that has been made can seem unstable, most of all where that element is among its competing phases. In our tests, the formation energies of CoSb, Co₂P, Zr₂Co, HfCo₂, FeGe, FeSi and Cr₃Si lay about 0.1 to 0.2 eV per atom above measured ones, but those of Pt's alloys with Cr or Fe (CrPt₃, FePt, FePt₃ and Fe₃Pt) lay about as far below.", "r²SCAN can give a metal moments that are too large, or that the real one lacks, and can choose the wrong order."], "structure": {"cell": {"a": 10.512, "c": 4.937}, "sites": [["Nb", "16j", 0.0802, 0.2962, 0.242], ["Co", "4c", 0, 0.5, 0], ["Pd", "2a", 0, 0, 0], ["Sb", "8i", 0.1509, 0.1509, 0.7225]], "relaxed_in": "r²SCAN", "before_relaxation": {"source": "a calculated one from the Materials Project", "space_group": "I-42m", "cell": {"a": 10.575, "c": 4.942}, "sites": [["Nb", "16j", 0.0793, 0.2966, 0.2441], ["Co", "4c", 0, 0.5, 0], ["Pd", "2a", 0, 0, 0], ["Sb", "8i", 0.1519, 0.1519, 0.7241]]}}, "values": {"formation_energy_eV_per_atom": -0.309, "energy_above_hull_meV_per_atom": 63, "cohesive_energy_eV_per_atom": 5.32, "band_gap_eV": 0.0, "states_at_fermi_level_per_eV_per_atom": 0.72, "unenhanced_sommerfeld_coefficient_mJ_per_K2_per_mol_of_atoms": 1.7, "density_g_per_cm3": 8.86, "volume_Å3_per_atom": 18.18, "magnetic_order": "antiferromagnetic", "kind_of_order_is_decided_in_this_method": true, "net_moment_μB_per_formula_unit": 0.0, "formation_energy_with_spin_orbit_eV_per_atom": -0.309, "band_gap_with_spin_orbit_eV": 0.0, "states_at_fermi_level_with_spin_orbit_per_eV_per_atom": 0.73, "dimensions_of_bonding": 3, "is_polar": false, "nearest_neighbours_Å": {"Co–Co": 2.47, "Nb–Co": 2.59, "Pd–Sb": 2.63}, "neighbours": {"Nb": "2 Co at 2.59 and 2.63 Å, 4 Sb at 2.87 to 3.08 Å and 7 Nb at 2.92 to 3.26 Å", "Co": "2 Co at 2.47 Å and 8 Nb (4 at 2.59 and 4 at 2.63 Å)", "Pd": "4 Sb at 2.63 Å [tetrahedron, angles 106 to 117°]", "Sb": "1 Pd at 2.63 Å and 8 Nb at 2.87 to 3.08 Å"}, "shortest_distances_of_other_pairs_Å": {"Nb–Pd": 3.44, "Sb–Sb": 3.84}, "lowest_mixture_of_other_formulas": [{"formula": "Nb3Sb", "space_group": "Pm-3n", "share_of_atoms": 0.527, "formation_energy_eV_per_atom": -0.364, "structure_is_from": "the Materials Project"}, {"formula": "Nb4Co5Sb5", "space_group": "I-4", "share_of_atoms": 0.373, "formation_energy_eV_per_atom": -0.366, "structure_is_from": "OQMD"}, {"formula": "NbPd2", "space_group": "Immm", "share_of_atoms": 0.095, "formation_energy_eV_per_atom": -0.436, "structure_is_from": "the Materials Project"}, {"formula": "Pd2Sb", "space_group": "Cmc2_1", "share_of_atoms": 0.005, "formation_energy_eV_per_atom": -0.446, "structure_is_from": "the Materials Project"}], "energy_above_that_mixture_meV_per_atom": 63}, "notes_on_the_results": {"notes": ["The formation energy is relative to bcc Nb, ferromagnetic fcc Co (lower in r²SCAN than its usual form), fcc Pd (ferromagnetic in r²SCAN, unlike the real metal; the moments lower that metal by about 10 meV per Pd atom) and rhombohedral Sb."]}, "run_times": {"relaxation_and_ground_state": ["The learned potential PET-OMat, first guess at the structure, which DFT may not use (15 atoms): 8 s on 4 vCPUs (AMD EPYC).", "r²SCAN single point, 11 runs: from 21 s (15 atoms, 45 k-points, spin-polarised) to 3.2 min (30 atoms, 80 k-points, spin-polarised, light settings) on 4 vCPUs, summing to 15 min.", "r²SCAN single point, 3 runs (spin-polarised): from 16 s (15 atoms, 160 k-points, light settings) to 1.8 min (30 atoms, 180 k-points) on 16 vCPUs, summing to 3.7 min.", "r²SCAN single point (30 atoms, 96 k-points, spin-polarised, light settings): 7 s on one H100 GPU.", "r²SCAN relaxation, 3 runs (spin-polarised): from 23 s (15 atoms, 160 k-points, 5 steps) to 2.4 min (30 atoms, 80 k-points, 5 steps) on 16 vCPUs (AMD EPYC), summing to 3.5 min.", "r²SCAN single point with band energies (30 atoms, 180 k-points, bands at 118 k-points, spin-polarised): 6.1 min on 16 vCPUs (Intel Xeon).", "r²SCAN single point with density of states (30 atoms, 48 k-points, 384-point k-mesh for the density of states, spin-polarised): 1.9 min on 16 vCPUs (AMD EPYC).", "r²SCAN+SOC single point with density of states (30 atoms, 48 k-points, 384-point k-mesh for the density of states): 30 min on 16 vCPUs (AMD EPYC).", "Together these used 13 vCPU-hours and 7 s of an H100."]}}